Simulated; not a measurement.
{"formula": "C6H14AgClN2O4", "space_group": "P2_1/m", "property": "dielectric response", "method": {"name": "r²SCAN perturbation theory for the field, and r²SCAN+rVV10 finite displacements for the vibrations, at 0 K", "program": "dft", "known_error": "In our tests against measurements, in r²SCAN, electronic permittivities under 5, in transition metals' compounds, were typically 10% off (4 crystals), and static ones under 20 were 4% off (85, mostly measured at room temperature), but no tested crystal was molecular or hydrogen-bonded."}, "notes": ["Harmonic stretches of bonds to H lie several per cent above the real ones.", "Any group that turns in the real crystal, and would add to the static permittivity, is held here in one orientation.", "The indices and the reflectance, at normal incidence, hold well below the gap and above the vibrations, and the polarisability is by Clausius and Mossotti's relation. A single permittivity is a mean over directions, and the single index and the reflectance follow from the mean electronic permittivity. The principal indices are listed lowest first, and the birefringence is their spread.", "Tensors have x along a and y in the plane of a and b, and a Born tensor is that of the atom at its site's listed position, with a row for each direction of the field. An element's sites are numbered in the structure's order.", "The listed frequencies are harmonic, at Γ and transverse, with each degenerate set given once. Stability away from Γ wasn't calculated.", "The remaining notes are on the crystal's structure and ground state.", "r²SCAN+rVV10 puts Cu's and Ag's filled d levels too high, so such a compound's gap is typically 0.6 to 1.1 eV too narrow, and can close."], "caution": "Some of these results are doubtful; see the notes after them.", "values": {"static_permittivity": 4.46, "electronic_permittivity": 2.65, "ionic_permittivity": 1.81, "refractive_index": 1.63, "principal_refractive_indices": [1.611, 1.632, 1.64], "birefringence": 0.029, "reflectance_below_the_gap": 0.057, "electronic_polarisability_Å3_per_formula_unit": 20.4, "static_permittivity_tensor": [[4.95, 0, 0.4], [0, 4.3, 0], [0.4, 0, 4.14]], "electronic_permittivity_tensor": [[2.68, 0, 0.03], [0, 2.66, 0], [0.03, 0, 2.61]], "born_charges_e": [{"site": "Ag", "mean": 0.88, "tensor": [[0.84, 0.21, 0.18], [0.21, 0.8, 0.07], [0.17, -0.04, 1.0]]}, {"site": "C1", "mean": -0.08, "tensor": [[-0.12, 0, 0.11], [0, -0.2, 0], [0.02, 0, 0.08]]}, {"site": "C2", "mean": 0.12, "tensor": [[0.07, 0, -0.01], [0, 0.14, 0], [0.02, 0, 0.16]]}, {"site": "C3", "mean": 0.46, "tensor": [[0.41, 0.26, -0.12], [0.15, 0.64, -0.04], [0.06, 0.07, 0.32]]}, {"site": "C4", "mean": 0.01, "tensor": [[0, 0.05, 0.13], [0.07, -0.01, -0.06], [0.04, 0.01, 0.05]]}, {"site": "O1", "mean": -1.26, "tensor": [[-1.25, 0, 0.68], [0, -0.84, 0], [0.7, 0, -1.71]]}, {"site": "O2", "mean": -1.26, "tensor": [[-1.97, 0, -0.37], [0, -0.89, 0], [-0.37, 0, -0.93]]}, {"site": "O3", "mean": -1.24, "tensor": [[-0.82, -0.16, -0.02], [-0.2, -1.59, -0.5], [-0.06, -0.54, -1.31]]}, {"site": "N", "mean": -0.68, "tensor": [[-0.71, -0.13, -0.03], [-0.16, -0.78, -0.01], [-0.05, 0.02, -0.55]]}, {"site": "H1", "mean": 0.05, "tensor": [[-0.01, 0, 0.05], [0, 0, 0], [0.05, 0, 0.16]]}, {"site": "H2", "mean": 0.01, "tensor": [[0.04, 0, -0.15], [0, 0.1, 0], [-0.06, 0, -0.12]]}, {"site": "H3", "mean": -0.04, "tensor": [[-0.14, 0, 0.24], [0, 0.06, 0], [0.12, 0, -0.03]]}, {"site": "H4", "mean": -0.01, "tensor": [[0.05, 0, -0.11], [0, -0.03, 0], [-0.02, 0, -0.06]]}, {"site": "H5", "mean": 0.31, "tensor": [[0.36, -0.03, 0], [-0.06, 0.29, 0.01], [-0.06, 0.01, 0.29]]}, {"site": "H6", "mean": 0.31, "tensor": [[0.37, 0.2, -0.03], [0.14, 0.33, -0.03], [0.01, 0.05, 0.25]]}, {"site": "H7", "mean": -0.02, "tensor": [[-0.03, -0.12, -0.01], [-0.09, -0.13, 0.01], [0.03, 0.04, 0.1]]}, {"site": "H8", "mean": 0.0, "tensor": [[0.01, -0.03, -0.06], [-0.05, 0.09, -0.05], [-0.09, -0.02, -0.09]]}, {"site": "H9", "mean": -0.1, "tensor": [[-0.04, -0.08, -0.09], [-0.04, -0.05, -0.01], [-0.14, -0.06, -0.21]]}, {"site": "Cl", "mean": 3.46, "tensor": [[3.37, 0, -0.14], [0, 3.27, 0], [-0.14, 0, 3.75]]}], "infrared_active_frequencies_cm-1": [26, 35, 46, 62, 65, 71, 76, 99, 99, 111, 121, 136, 141, 188, 227, 295, 315, 370, 397, 433, 436, 445, 447, 462, 525, 583, 585, 606, 613, 618, 688, 693, 808, 873, 900, 913, 933, 953, 973, 1014, 1047, 1049, 1068, 1068, 1081, 1091, 1093, 1099, 1115, 1117, 1183, 1197, 1261, 1270, 1289, 1296, 1308, 1333, 1338, 1363, 1381, 1390, 1400, 1406, 1455, 1457, 1464, 1503, 1629, 1637, 2962, 2962, 2984, 3010, 3010, 3013, 3060, 3072, 3078, 3154, 3407, 3411, 3473, 3475], "permittivity_that_each_adds": [0.0, 0.06, 0.55, 0.21, 0.15, 0.32, 0.02, 0.02, 0.13, 0.0, 0.0, 0.02, 0.04, 0.02, 0.01, 0.01, 0.0, 0.01, 0.0, 0.0, 0.0, 0.0, 0.0, 0.0, 0.0, 0.0, 0.0, 0.01, 0.01, 0.01, 0.01, 0.0, 0.0, 0.0, 0.0, 0.0, 0.0, 0.0, 0.0, 0.0, 0.0, 0.04, 0.03, 0.0, 0.02, 0.0, 0.03, 0.0, 0.01, 0.01, 0.0, 0.01, 0.0, 0.0, 0.0, 0.0, 0.0, 0.0, 0.0, 0.0, 0.0, 0.0, 0.0, 0.0, 0.0, 0.0, 0.0, 0.0, 0.0, 0.0, 0.0, 0.0, 0.0, 0.0, 0.0, 0.0, 0.0, 0.0, 0.0, 0.0, 0.0, 0.0, 0.0, 0.0], "other_optical_frequencies_cm-1": [51, 60, 63, 75, 77, 86, 92, 119, 119, 124, 184, 208, 284, 302, 346, 369, 390, 431, 442, 448, 462, 514, 565, 577, 608, 616, 618, 667, 671, 807, 864, 896, 905, 934, 952, 972, 1014, 1049, 1058, 1065, 1076, 1086, 1090, 1098, 1108, 1112, 1127, 1180, 1197, 1258, 1261, 1296, 1301, 1308, 1334, 1338, 1366, 1379, 1393, 1401, 1406, 1460, 1478, 1479, 1507, 1628, 1635, 2962, 2962, 2984, 3013, 3019, 3019, 3058, 3066, 3073, 3154, 3409, 3413, 3474, 3476], "highest_polar_longitudinal_frequency_cm-1": 3480}, "structure": {"cell": {"a": 6.211, "b": 9.758, "c": 8.314, "beta": 107.01}, "sites": [["Ag", "2a", 0, 0, 0], ["C", "2e", 0.2537, 0.25, 0.2554], ["C", "2e", 0.6882, 0.25, 0.1935], ["C", "4f", 0.3947, 0.1204, 0.2828], ["C", "4f", 0.4544, 0.6205, 0.8316], ["O", "2e", 0.0982, 0.25, 0.8217], ["O", "2e", 0.4313, 0.25, 0.7361], ["O", "4f", 0.1084, 0.1281, 0.5782], ["N", "4f", 0.2416, 0.0002, 0.2455], ["H", "2e", 0.1428, 0.25, 0.3351], ["H", "2e", 0.148, 0.25, 0.1238], ["H", "2e", 0.7882, 0.25, 0.1049], ["H", "2e", 0.8068, 0.25, 0.3202], ["H", "4f", 0.1535, 0.5062, 0.3314], ["H", "4f", 0.3352, 0.5872, 0.2577], ["H", "4f", 0.3464, 0.5297, 0.8078], ["H", "4f", 0.438, 0.1157, 0.038], ["H", "4f", 0.4991, 0.115, 0.4147], ["Cl", "2e", 0.1858, 0.25, 0.678]], "relaxed_in": "r²SCAN+rVV10", "starting_structure": "a measured one from the Crystallography Open Database"}, "ground_state": {"method": "r²SCAN+rVV10", "program": "dft", "energy_above_hull_meV_per_atom": 445, "magnetic_order": "none"}, "notes_on_the_results": {"notes": ["Of the 1.81 that the ions add to the mean permittivity, 0.55 comes from the vibration at 46 cm⁻¹ (kinetic energy 39% O, 25% Ag, 14% C and 12% Cl), 0.32 from that at 71 cm⁻¹ (43% O, 34% Ag and 18% Cl) and 0.21 from that at 62 cm⁻¹ (55% O, 34% Ag and 10% Cl). The polar vibrations' mean frequency, weighted by what each adds and taken over inverse squares, is 63 cm⁻¹. That leaves out those under 46 cm⁻¹, which together add only 0.06.", "The lowest optical vibration's kinetic energy is 59% Ag, 19% C and 14% N, and the highest one's 92% H.", "The lowest vibration at Γ, at 26 cm⁻¹, is too near zero to tell whether the crystal would distort.", "The structure's symmetry forbids piezoelectricity.", "The remaining notes are on the crystal's structure and ground state.", "Its volume ends 5% smaller than in the measured structure from which it began. The calculation leaves out thermal and zero-point expansion."]}, "run_times": {"this_property": ["r²SCAN+rVV10 finite-difference Γ-point phonons with their ground state (56 atoms, 20 k-points): 16 min on 16 vCPUs (Intel Xeon).", "r²SCAN DFPT permittivity and Born charges with their ground state (56 atoms, 20 k-points, further k-points of its own for the field's response): 32 s on 16 vCPUs (Intel Xeon).", "Together these used 4.5 vCPU-hours."]}}